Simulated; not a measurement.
{"formula": "KLiCa2Cl6", "space_group": "R3", "property": "spin–orbit splittings at the band edges", "method": {"name": "r²SCAN with spin–orbit coupling", "program": "dft", "known_error": "In our tests on 11 semiconductors with no atom heavier than tellurium, r²SCAN's split-off energies were typically 5% under the measured ones (in Carrier and Wei, arXiv:cond-mat/0403409), while its gaps are usually too narrow, and its spin splittings have had only one test against measurement (Sakano et al., arXiv:1205.3005)."}, "notes": ["The bands, and so the gap, were made self-consistent with spin–orbit coupling, with no atom moved.", "Coordinates of k are in the reciprocal axes of the conventional cell.", "The remaining notes are on the crystal's structure and ground state.", "The gap of a halide in r²SCAN+rVV10 is typically 25 to 35% too narrow, by our tests."], "values": {"r²SCAN_gap_without_the_coupling_eV": 6.38, "r²SCAN_gap_with_the_coupling_eV": 6.36, "valence_top_at": "near k = (0, 0, 0.5)", "conduction_bottom_at": "Γ", "valence_spin_splitting_meV": 46, "valence_spin_splitting_coefficient_α_eV_Å": "under 0.05", "conduction_spin_splitting_meV": 0, "conduction_spin_splitting_coefficient_α_eV_Å": "under 0.05"}, "structure": {"cell": {"a": 6.998, "c": 18.657}, "sites": [["K", "3a", 0, 0, 0], ["Li", "3a", 0, 0, 0.4752], ["Ca", "3a", 0, 0, 0.2809], ["Ca", "3a", 0, 0, 0.7925], ["Cl", "9b", -0.0023, 0.3218, 0.8772], ["Cl", "9b", 0.0243, 0.6104, 0.0492]], "relaxed_in": "r²SCAN+rVV10", "starting_structure": "a calculated one from the Alexandria database"}, "ground_state": {"method": "r²SCAN+rVV10", "program": "dft", "energy_above_hull_meV_per_atom": 52, "magnetic_order": "none"}, "notes_on_the_results": {"notes": ["Without the coupling, neither edge is a threefold level that lies clear of the other bands, so no split-off energy is given.", "Spins at the valence edge: the band's two branches lie 46 meV apart. The edge lies 0.168 Å⁻¹ from Γ, where time reversal makes them meet, and 10 meV higher than the band there. Near Γ they have no splitting that is linear in k, or one with a coefficient under 0.05 eV Å. The fit gives about 0.034, which is too small to be resolved here.", "Spins at the conduction edge: the band's two branches lie within 1 meV of each other. Near Γ they have no splitting that is linear in k, or one with a coefficient under 0.05 eV Å."]}, "run_times": {"this_property": ["r²SCAN single point, 2 runs (10 atoms): 12 s (50 k-points) and 21 s (162 k-points) on 4 vCPUs (Intel Xeon).", "r²SCAN single point with band energies, 2 runs (10 atoms, 50 k-points): 12 s (bands at 10 k-points) and 27 s (bands at 41 k-points) on 4 vCPUs (Intel Xeon).", "r²SCAN+SOC single point with band energies (10 atoms, 50 k-points, with a search for the band edges over many further k-points): 49 s on 16 vCPUs (Intel Xeon).", "Together these used 18 vCPU-minutes."]}}